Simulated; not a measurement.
{"formula": "Y3As2S", "space_group": "Immm", "property": "optical response and colour of a metal", "method": {"name": "r²SCAN", "program": "dft", "known_error": "In our tests on 21 metals, its reflectance near 633 nm missed the measured one by 4 percentage points in the median, but by 19 to 28 in copper, TiN and AuAl₂, and in an earlier test by 38 in VN."}, "notes": ["The spectrum is that of independent particles, without local fields or spin–orbit coupling. The free electrons' damping isn't calculated, but taken as 0.1 eV. The transitions between bands are smeared by 0.1 eV, and their lifetimes, which would smooth peaks and dips, are left out.", "A reflectance is a flat surface's at normal incidence, and the colour is that of its mirror reflection in daylight. They and ε are means over polarisations. The film is free-standing and has that mean ε, and the sunlight is AM1.5G. The sphere is far smaller than the wavelength, and a value for a range is a mean over photon energy.", "The lowest plasmon is taken as the first energy at which ε₁ rises through zero with an ε₂ under 2, or under 5 if that zero is sharp. The strongest peak of energy loss can lie far higher."], "structure": {"cell": {"a": 4.057, "b": 5.728, "c": 12.144}, "sites": [["Y", "2a", 0, 0, 0], ["Y", "4i", 0, 0, 0.3329], ["As", "4j", 0.5, 0, 0.1665], ["S", "2d", 0.5, 0, 0.5]], "relaxed_in": "r²SCAN", "starting_structure": "a calculated one from the Alexandria database"}, "values": {"unscreened_plasma_energy_of_free_electrons_eV": 4.33, "least_unscreened_plasma_energy_over_polarisations_eV": 4.24, "polarisation_of_plasmon_and_onset": "none, as they are those of the mean ε", "lowest_plasmon_eV": 1.42, "interband_onset_eV": null, "width_of_clear_window_above_plasmon_eV": 0.35, "reflectance_percent": {"450 nm": 30, "550 nm": 26, "633 nm": 23, "650 nm": 22}, "permittivity_at_633_nm": {"ε1": 7.2, "ε2": 3.0}, "interband_ε2": {"0.5 eV": 4.4, "0.75 eV": 1.0, "1 eV": 0.41, "1.25 eV": 0.23, "1.5 eV": 0.15, "2 eV": 3.1, "3 eV": 7.6, "5 eV": 8.5}, "colour_CIELAB": {"L*": 58, "a*": -1, "b*": -6, "C*": 6}, "sunlight_absorbed_by_an_opaque_piece_percent": 58, "daylight_through_a_10_nm_film_percent": 60, "width_of_hyperbolic_range_eV": 0.0, "absorption_of_a_small_sphere_in_water_um2_per_um3": {"400 to 700 nm": 8.7, "700 to 1350 nm": 20}, "mean_interband_ε2_from_800_to_2500_nm": 0.82}, "ground_state": {"method": "r²SCAN", "program": "dft", "energy_above_hull_meV_per_atom": 0, "magnetic_order": "none"}, "notes_on_the_results": {"notes": ["The free electrons' plasma energy is 4.33 eV (4.2 along a, 4.4 along b and 4.3 along c). With the transitions between bands, the lowest plasmon lies at 1.42 eV, where the mean ε₁ rises through zero and ε₂, with the free electrons' part, is 0.81. By axis, the lowest plasmons are: 1.42 eV along a, 1.41 eV along b and 1.44 eV along c.", "Up to 8 eV, the mean ε₂ of the transitions between bands has a local peak of 8.8 at 4.8 eV. It is already over 1 at 0.3 eV, the lowest energy that is looked at, so no onset is given. But it falls under 1 higher up. Counting only energies below 5 eV, it stays there longest from 0.76 eV, and that stretch ends at 1.78 eV. It stays under 1 from the plasmon up to 1.78 eV, which is a clear window of 0.35 eV.", "Between 0.5 and 5 eV, a small sphere of it in water absorbs with its most prominent peak at 1.25 eV, where its cross-section for each volume is 109 μm² per μm³ and ε is −3.3 + 1.1i for the polarisation that absorbs most. The sphere's plasmon needs ε₁ near −3.5 and a small ε₂.", "From 6.43 eV to 7.18 eV, ε₁ is negative for one polarisation and positive for another. But to count as hyperbolic it has to be larger in size than ε₂ in both, and no such range is 0.05 eV wide. Within that stretch it comes nearest at 6.88 eV, where ε is −1.2 + 7.4i along a, 0.75 + 6.7i along b and −0.20 + 6.6i along c."]}, "run_times": {"this_property": ["r²SCAN single point with independent-particle optics (6 atoms, 432 k-points, 55 empty bands, k·p interpolation between the k-points): 14 min on 4 vCPUs (AMD EPYC)."]}}